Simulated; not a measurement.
{"formula": "Zn2InPN4", "space_group": "Pmn2_1", "property": "Pockels effect", "method": {"name": "r²SCAN perturbation theory for χ⁽²⁾, the Raman tensors, the Born charges and the vibrations at Γ, in a clamped cell at 0 K and at low optical frequency", "program": "The DFT code, with our own scripts for combining those by Veithen, Gonze and Ghosez's formula", "known_error": "In our tests on ten bulk crystals with gaps over 1.5 eV in r²SCAN, a main entry was typically 16% from the measured one and 0.6 to 1.3 times it, but three or four times off against films of AlN and GaN, and other entries were rougher."}, "notes": ["r is in Voigt's notation, with x, y and z along a, b and c. Symmetry gives the entries that aren't listed, and all change sign in the inverted crystal.", "Each largest value is over all polarisations of the light and directions of the field. The field's sense, which isn't given, is the one that makes r positive, and its parts' signs follow that.", "A field E changes the refractive index n by −n³rE/2.", "The remaining notes are on the crystal's structure and ground state.", "The gap in r²SCAN is typically 20 to 30% too narrow, by our tests."], "values": {"largest_r_pm_per_V": 0.69, "largest_n3r_pm_per_V": 8.95, "largest_n3r_over_the_permittivity_along_the_field_pm_per_V": 0.79, "of_the_largest_r": {"light_polarised": "along c", "field": "along c", "electrons_part_pm_per_V": 1.04, "ions_part_pm_per_V": -0.34, "clamped_permittivity_along_the_field": 11.3, "vibrations_that_give_most": [{"frequency_cm-1": 613, "part_pm_per_V": -0.24, "kinetic_energy": "68% on N and 31% on P"}, {"frequency_cm-1": 574, "part_pm_per_V": -0.11, "kinetic_energy": "97% on N"}, {"frequency_cm-1": 474, "part_pm_per_V": 0.1, "kinetic_energy": "94% on N"}]}, "r_pm_per_V": {"r33": -0.69, "r51": 0.53, "r23": -0.26, "r13": 0.15, "r42": 0.06}, "electrons_parts_pm_per_V": {"r33": -1.04, "r51": 0.58, "r23": 0.18, "r13": 0.58, "r42": 0.17}, "ions_parts_pm_per_V": {"r33": 0.34, "r51": -0.05, "r23": -0.44, "r13": -0.42, "r42": -0.11}, "refractive_indices_for_light_polarised": {"along a": 2.355, "along b": 2.281, "along c": 2.347}}, "structure": {"cell": {"a": 6.389, "b": 5.513, "c": 5.226}, "sites": [["Zn", "4b", 0.2477, 0.1694, 0], ["In", "2a", 0, 0.3476, 0.4986], ["P", "2a", 0, 0.6806, 0.0015], ["N", "2a", 0, 0.3912, 0.9101], ["N", "2a", 0, 0.6958, 0.3169], ["N", "4b", 0.2095, 0.8222, 0.8866]], "relaxed_in": "r²SCAN", "starting_structure": "a calculated one from the Alexandria database"}, "ground_state": {"method": "r²SCAN", "program": "dft", "energy_above_hull_meV_per_atom": 0, "magnetic_order": "none"}, "notes_on_the_results": {"notes": ["The electrons' response keeps r²SCAN's own gap, which is about 1.9 eV on its k-mesh, though a mesh can miss the band edges. The cell is clamped, as above its acoustic resonances, so the part that a piezoelectric strain adds is left out.", "The product n³r is largest for about the same light and field as r.", "The ratio of n³r to the clamped permittivity along the field is largest for about the same light and field as r."]}, "run_times": {"this_property": ["r²SCAN DFPT Raman tensors and χ⁽²⁾ with their ground state (16 atoms, 80 k-points, 294-point k-mesh for the density and further k-points of its own for the field's response): 2.8 min on 16 vCPUs (AMD EPYC).", "r²SCAN DFPT Γ-point phonons, permittivity and Born charges with their ground state (16 atoms, 96 k-points, further k-points of its own for the field's response): 66 s on 16 vCPUs (AMD EPYC).", "Together these used 63 vCPU-minutes."]}}